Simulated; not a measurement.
{"property": "formation energy and charge levels of a defect in a 2D semiconductor or insulator", "host": "monolayer WSSe (Janus 2H)", "formula": "WSSe", "defect": "an adatom of C on the S face", "symbol": "C_ad", "series": ["Adatoms on the S face, in monolayer WSSe, with what is put in changing", "Monolayers with C as an adatom, with the host changing"], "method": "Plane-wave PAW DFT in our DFT code, on a free-standing monolayer that repeats only in its plane, with no symmetry and no vibrations. r²SCAN+rVV10 made 124 rough relaxations in a cell of 48 sites at one k-point, from different sites, remade bonds, random moves and net spins, and from the lowest neutral shapes among 120 relaxations in a learned potential. The search had no starts from the learned potential PET-MAD. In 3,051 other cases its starts gave a neutral form over 0.1 eV (4% of a typical gap) below the other first starts' in 1.0%, and such a form of another defect in 2.4%. That test covered only neutral states. r²SCAN+rVV10 relaxed the lowest few at each charge in the main cell of 108 sites at Γ, and HSE06, which has no dispersion here, relaxed the lowest few of those, and each charge's shape at the next. r²SCAN+rVV10 also tried HSE06's lowest. rev-vdW-DF2 relaxed only r²SCAN+rVV10's lowest, or failing that HSE06's. Each of these three functionals has its own lattice, which is held. Forces were brought under 0.025 eV/Å. The charges from −2 to +2 were tried. The screened hybrid is a single point on HSE06's structure. It is r²SCAN with a share of exact exchange that follows the sheet's calculated screening, from 7% at short range to 100% at long range. Spin–orbit coupling is only in the values that name it, which are single points with any moment along the normal. Each listed charge's lowest state in the main cell was tested by our DFT code's search for lower electronic states. A charged cell is corrected to a lone defect by our own form of the dielectric-slab correction (after Komsa and others, Phys. Rev. X 4, 031044), with r²SCAN+rVV10's static polarisabilities and the far atoms' potentials. The large cell has 243 sites.", "lab_check_and_known_error": "This kind missed its lab check for levels, sites and ionisation energies, and passed it for the type of doping. The levels were measured by tunnelling in Mo and W dichalcogenides on substrates, while these sheets are free, and are themselves uncertain by 0.1 to 0.35 eV. With spin–orbit shifts added, HSE06's one-electron levels missed 21 measured depths by 0.30 eV on average (14% of the gap, against a mark of 10%), mostly by being shallower, and ordered 87% of clearly different pairs rightly. Its charge transition levels missed 12 by 0.29 eV (15%), the screened hybrid's by 0.27 (14%), and both ordered only 55% rightly. HSE06 had the measured type of doping in 24 of 26 cases, and the site, shape or spin in 10 of 14, some of them measured on thicker crystals, and two hosts' ionisation energies missed by 3% on average. Before doubtful measurements were set aside those were 25 of 29, 10 of 15 and, for three hosts, 6%. No formation energy was checked against a measurement. In r²SCAN+rVV10, and mostly in Mo and W dichalcogenides, a cell about twice as large moved formation energies and levels by 0.02 eV on average (under 1% of the mean energy or gap), though a shallow carrier's can move by 0.2. In that functional VASP repeated 49 formation energies to 0.02 eV on average (0.7% of their mean size), and 99 levels to under 0.01 eV (0.3% of the gap). In 59 cases from across this kind, a search with three times the starts found an HSE06 state that was over 0.1 eV lower (4% of a typical gap) at 10 of 195 charges, by up to 0.85 eV, though at none in a Mo or W dichalcogenide.", "definitions": "A defect counts as named while its guests stay near their sites and no other atom leaves its own by most of a bond. Other defects of the same atoms, such as swaps, weren't searched in full. Charge transition levels are thermodynamic, between the lowest shapes and spins found at each charge, and include the weakly screened energy of charging a sheet in vacuum. Of the band gaps, only the screened hybrid's and G₀W₀'s have that energy too, so a level just beyond another method's edge (a negative depth) can be inside a free sheet's gap. The screened hybrid's depths can be a few tenths of an eV too large, as its gap is mostly wider than G₀W₀'s and lacks spin–orbit coupling. A substrate or a dielectric would narrow the gap, and make donors and acceptors shallower. A carrier spreads over the cell if its mean weight on the outer half of the atoms is over 60% of that on all. A charge that is only such a carrier isn't counted, and a method that doesn't hold a charge has no value for its levels. A defect that is positive at mid-gap acts as a donor, and one that is negative as an acceptor, while a neutral one may still be a deep trap. There two charges are given where a level lies within 0.1 eV, and a neutral defect's spread carrier counts as given up. The screening length is 2π times the in-plane polarisability. One-electron levels are Kohn–Sham eigenvalues above that method's valence band, aligned by the far atoms with no charge correction. They're among the ten bands on either side of the last filled one, less those that spread over the cell. Without spin or spin–orbit coupling each holds two electrons. HSE06's solid reservoirs have r²SCAN+rVV10's cells, which are scaled to its own minimum unless they hold layers, chains or molecules. In a limit that is rich in one of the host's elements, the monolayer sets the other's, and no further compound is considered. A method in which the monolayer is unstable against its elements has no such limits. Heights count from the bent sheet, and nearest atoms are in Å from the defect's middle, with z along the normal. Moments are Hirshfeld's. A small v is a vacancy.", "notes": ["In HSE06 and r²SCAN+rVV10 neutral C_ad is metastable, since the same atoms are lower as another defect, which is described at the end. No barrier between them was calculated, and no other neutral value is of that form.", "In HSE06 the level to the charge +2 lies well inside the valence band, and isn't listed.", "At the charge +1 the atoms ended as another defect than HSE06's, or didn't settle, in rev-vdW-DF2, so those values are left out.", "In HSE06 the level to the charge -1 lies well inside the conduction band, and isn't listed.", "In HSE06 the level to the charge -2 lies well inside the conduction band, and isn't listed."], "host_values": {"vacuum": "Energies count from the mean of the two faces' vacuum levels. In HSE06 that of the S face, at positive z, lies 0.74 eV above the Se face's.", "lattice_constants_Å": {"HSE06": [3.222], "r²SCAN+rVV10": [3.234], "rev-vdW-DF2": [3.238]}, "bonds_in_HSE06_Å": {"W–S": [2.41], "W–Se": [2.52]}, "band_gap_eV": {"HSE06": 2.24, "screened hybrid": 2.76, "r²SCAN+rVV10": 1.85, "rev-vdW-DF2": 1.74, "r²SCAN+rVV10 with spin–orbit coupling": 1.58, "G₀W₀ from r²SCAN, on HSE06's structure": 2.54}, "valence_band_from_the_vacuum_eV": {"HSE06": -5.82, "screened hybrid": -6.12, "r²SCAN+rVV10": -5.67, "rev-vdW-DF2": -5.64, "r²SCAN+rVV10 with spin–orbit coupling": -5.43}, "static_screening_length_in_r²SCAN+rVV10_Å": 41.2, "formation_energy_eV_per_formula_unit": {"HSE06": -2.31, "r²SCAN+rVV10": -2.05, "rev-vdW-DF2": -1.95}}, "formation_energy_when_neutral_eV": {"caution": "Some of these results are doubtful; see the notes after them.", "from graphite": {"HSE06": 5.83, "r²SCAN+rVV10": 5.63, "rev-vdW-DF2": 5.31, "r²SCAN+rVV10 in the large cell": 5.59}, "notes_on_the_results": {"caution": ["At the charge 0 the same atoms were 2.4 eV lower as another defect, in HSE06, which isn't counted."]}}, "energy_released_as_the_free_neutral_atom_joins_the_sheet_eV": {"HSE06": 1.86, "r²SCAN+rVV10": 2.08, "rev-vdW-DF2": 2.5, "r²SCAN+rVV10 in the large cell": 2.12}, "charge_with_the_Fermi_level_at_mid_gap": {"HSE06": "+1 or 0", "screened hybrid": "+1 or 0", "r²SCAN+rVV10": "+1 or 0"}, "charges_stable_within_the_gap": {"HSE06": [1, 0], "screened hybrid": [1, 0]}, "charge_transition_levels": [{"transition": "(+1/0)", "caution": "Some of these results are doubtful; see the notes after them.", "from_the_vacuum_eV": {"HSE06": -4.7, "screened hybrid": -4.7, "r²SCAN+rVV10": -4.74, "r²SCAN+rVV10 with spin–orbit coupling": -4.75, "r²SCAN+rVV10 in the large cell": -4.76}, "above_the_valence_band_eV": {"HSE06": 1.11, "screened hybrid": 1.42, "r²SCAN+rVV10": 0.92, "r²SCAN+rVV10 with spin–orbit coupling": 0.68, "r²SCAN+rVV10 in the large cell": 0.91}, "below_the_conduction_band_eV": {"HSE06": 1.13, "screened hybrid": 1.34, "r²SCAN+rVV10": 0.93, "r²SCAN+rVV10 with spin–orbit coupling": 0.9, "r²SCAN+rVV10 in the large cell": 0.94}, "notes_on_the_results": {"caution": ["At the charge +1 the same atoms were 2.3 eV lower as another defect, in r²SCAN+rVV10's rough search, which isn't counted. At the charge 0 the same atoms were 2.4 eV lower as another defect, in HSE06, which isn't counted."]}}], "agreement_of_the_methods": "HSE06, r²SCAN+rVV10 and rev-vdW-DF2 agree on the sign of the formation energy from the elements, and span 0.52 eV, or 9% of the largest. HSE06, screened hybrid and r²SCAN+rVV10 agree on its charge at mid-gap, though a level lies close to there. From the vacuum, the 3 functionals' (+1/0) levels span 0.04 eV, or 2% of HSE06's gap.", "states": [{"charge": 1, "method": "HSE06", "net_spin_μB": 1, "structure": "One C lies 1.49 Å from the sheet's middle plane, with 1 S at 1.62 Å and 2 W at 1.97 and 2.39 Å. Of the host's atoms, these have drawn apart: S–W from 2.41 to 3.38 Å.", "largest_moments_μB": ["C 0.50", "S 0.10", "W 0.08", "S 0.07", "W 0.06"], "Bader_charges_e": ["C -0.96"], "one_electron_levels_in_the_gap_eV": {"HSE06": ["0.21: up, filled, 38% on W, 28% on C, 22% on S, 11% on Se", "1.65: up, empty, 44% on W, 23% on S, 20% on Se, 12% on C", "1.74: down, empty, 46% on W, 22% on S, 21% on Se, 11% on C", "1.96: down, empty, 36% on W, 24% on C, 20% on Se, 19% on S"], "r²SCAN+rVV10 with spin–orbit coupling": ["0.14: filled", "0.99: empty", "1.07: empty", "1.33: empty", "1.44 (×2): empty"]}, "charge_correction_eV": 0.78, "nearest_atoms": ["C 0.00 0.00 1.59", "S 1.49 -0.20 2.18", "W -0.95 0.98 0.17", "W 0.86 -1.85 0.36", "S -2.61 0.02 1.67", "S -0.86 -2.81 1.76", "S -0.87 2.85 1.67", "W 2.55 0.94 0.28", "Se 0.85 0.03 -1.33", "W -2.47 -1.86 0.18", "S 2.45 2.85 1.72", "S 2.53 -2.90 1.74"], "next_states_found": [{"higher_by_eV": {"HSE06": 0.92}, "net_spin_μB": 1, "structure": "One C lies 0.18 Å beyond the sheet's outer plane of atoms, in line with a site of W along the normal, with 3 S at 1.78 and 1.83 (×2) Å and 1 W at 2.04 Å. Of the host's atoms, these have drawn apart: S–W from 2.41 to 2.86 Å."}, {"higher_by_eV": {"HSE06": 0.94}, "net_spin_μB": 1, "structure": "One C lies 0.82 Å beyond the sheet's outer plane of atoms, bridging two atoms, with 2 S at 1.82 Å and 1 W at 2.36 Å."}]}, {"charge": 0, "method": "HSE06", "net_spin_μB": 0, "structure": "One C lies 0.12 Å beyond the sheet's outer plane of atoms, with 1 S at 1.63 Å and 2 W at 2.06 and 2.49 Å. Of the host's atoms, these have drawn apart: S–W from 2.41 to 3.21 Å.", "Bader_charges_e": ["C -0.80"], "one_electron_levels_in_the_gap_eV": {"HSE06": ["0.83: filled, 44% on C, 27% on W, 21% on S, 8% on Se", "2.08: empty, 56% on W, 18% on Se, 17% on S, 8% on C"], "r²SCAN+rVV10 with spin–orbit coupling": ["0.66 (×2): filled", "1.17 (×2): empty"]}, "nearest_atoms": ["C 0.00 0.00 1.84", "S 1.61 0.00 2.09", "W -0.80 1.03 0.24", "W 0.97 -1.74 0.34", "S -2.51 0.12 1.67", "S -0.74 -2.70 1.74", "S -0.72 2.92 1.70", "Se 0.97 0.14 -1.31", "W 2.72 1.08 0.22", "W -2.35 -1.74 0.18", "S 2.64 -2.75 1.74"], "next_states_found": [{"higher_by_eV": {"HSE06": 0.35}, "net_spin_μB": 2, "structure": "One C lies 1.69 Å beyond the sheet's outer plane of atoms, in line with a site of S along the normal, with 1 S at 1.71 Å."}, {"higher_by_eV": {"HSE06": 0.8}, "net_spin_μB": 0, "structure": "One C lies 0.80 Å beyond the sheet's outer plane of atoms, bridging two atoms, with 2 S at 1.76 Å and 1 W at 2.31 Å."}]}], "lowest_neutral_shapes_of_the_search": [{"method": "r²SCAN+rVV10, roughly, in the small cell", "above_the_lowest_eV": 0.0, "net_spin_μB": 0, "structure": "One C lies 1.60 Å from the sheet's middle plane, with 1 S at 1.63 Å and 2 W at 2.02 and 2.36 Å. Of the host's atoms, these have drawn apart: S–W from 2.41 to 3.24 Å."}, {"method": "r²SCAN+rVV10, roughly, in the small cell", "above_the_lowest_eV": 0.29, "net_spin_μB": 2, "structure": "One C lies 1.69 Å beyond the sheet's outer plane of atoms, in line with a site of S along the normal, with 1 S at 1.71 Å."}, {"method": "r²SCAN+rVV10, roughly, in the small cell", "above_the_lowest_eV": 0.69, "net_spin_μB": 0, "structure": "One C lies 0.87 Å beyond the sheet's outer plane of atoms, bridging two atoms, with 2 S at 1.76 Å and 1 W at 2.42 Å."}, {"method": "r²SCAN+rVV10, roughly, in the small cell", "above_the_lowest_eV": 0.94, "net_spin_μB": 0, "structure": "One C lies 1.21 Å beyond the sheet's outer plane of atoms, with 1 S at 1.64 Å and 1 W at 2.80 Å."}], "the_same_neutral_atoms_as_another_defect": {"lower_by_eV": {"HSE06": 2.44, "r²SCAN+rVV10": 2.35}, "method": "HSE06", "net_spin_μB": 0, "structure": "One S lies 0.99 Å outwards and 0.67 Å sideways from a site of S, with 1 C at 1.67 Å and 1 W at 2.63 Å. From it, that site's other neighbours are 2 W at 3.43 Å. One C lies 0.42 Å inwards and 0.21 Å sideways from a site of S, with 1 S at 1.67 Å and 3 W at 2.10 (×2) and 2.23 Å."}, "run_times": ["r²SCAN+rVV10 single point in our DFT code (48 atoms): 16 s on 4 vCPUs (AMD EPYC).", "r²SCAN+rVV10 rough relaxations of the search, up to eight in turn, in our DFT code, 21 runs (49 atoms): 137 to 1,285 s each on 4 vCPUs (AMD EPYC 9755).", "relaxations with a learned potential, and not DFT (49 atoms): 5 s on one shared H100.", "r²SCAN+rVV10 single point in our DFT code, 7 runs (108 to 109 atoms): 33 to 221 s each on 16 vCPUs (AMD EPYC, AMD EPYC 9755).", "r²SCAN+rVV10 relaxation in our DFT code, 16 runs (109 atoms): 96 to 457 s each on 16 vCPUs (AMD EPYC 9755, Intel Xeon 6975P-C, Intel Xeon Platinum 8488C).", "HSE06 single point in our DFT code (108 atoms): 14 s on one H200.", "HSE06 relaxation in our DFT code, 17 runs (109 atoms): 12 to 48 s each on one H100.", "r²SCAN+rVV10 search for a lower electronic state in our DFT code, 8 runs (109 atoms): 404 to 1,001 s each on 16 vCPUs (AMD EPYC 9755).", "HSE06 search for a lower electronic state in our DFT code, 6 runs (109 atoms): 33 to 57 s each on one H100.", "screened hybrid single point in our DFT code (108 atoms): 34 s on one H200.", "screened hybrid single point with a search for a lower electronic state in our DFT code, 5 runs (109 atoms): 37 to 92 s each on one H100.", "rev-vdW-DF2 single point in our DFT code (108 atoms): 26 s on 16 vCPUs (AMD EPYC).", "rev-vdW-DF2 relaxation with a search for a lower electronic state in our DFT code, 5 runs (109 atoms): 112 to 852 s each on 16 vCPUs (AMD EPYC 9755).", "r²SCAN+rVV10 spin–orbit single point in our DFT code (108 atoms): 15 s on one H200.", "r²SCAN+rVV10 spin–orbit single point with a search for a lower electronic state in our DFT code, 5 runs (109 atoms): 19 to 41 s each on one H100.", "r²SCAN+rVV10 single point in our DFT code (243 atoms): 15 s on one H200.", "r²SCAN+rVV10 relaxation in our DFT code, 5 runs (244 atoms): 18 to 72 s each on one H100."]}